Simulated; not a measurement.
{"material": "amorphous Sn₇₇W₁₄Ge₉ oxide", "family": "amorphous oxide semiconductors", "design": {"base": "Sn", "second": "Ge", "second_percent": 9, "third": "W", "third_percent": 14, "fourth": null, "fourth_percent": 0}, "nominal_atomic_percent": {"Ge": 2.87, "O": 68.15, "Sn": 24.52, "W": 4.46}, "method": "One cell of this glass, which learned potentials quenched from the melt and DFT then relaxed. One cell's values scatter about the glass's. Springs kept the hot anions from pairing. So fast a quench leaves more disorder than a real glass has, and the composition may really crystallise or unmix. VASP then calculated the cells in r²SCAN+rVV10 at one k-point, without spin. A cell counts as relaxed if no force is over 0.15 eV/Å. A learned potential proposes how the ions follow a strain or a field, and directions in which it slides are pinned. That can leave one cell's modulus a fifth too high. The moduli are Voigt's averages, an upper bound. Neighbours are counted within 1.32 times the cation's usual distance to its three nearest anions, and their means are over the cations. The mean bond length averages each kind of bond's median. The formation energy is from the elements' crystals and molecules, whose runs had their own cutoff and k-meshes, with no correction. The electrons' responses are plain r²SCAN's. ε∞ is from our DFT code, by perturbation theory on a 3×3×3 mesh, with the cells as VASP had relaxed them. The ions' part of κ is VASP's, with Born charges from a finite field at one k-point. The spectrum is VASP's, of independent electrons on a 3×3×3 mesh, with the empty bands raised by HSE06's shift. Tauc's line is fitted where α is 30,000 to 200,000 per cm, and no gap is given where it ends well below the cells' lowest transitions. The index is at 633 nm, from our DFT code's ε∞, with that spectrum's dispersion.", "check_against_measurements": {"summary": "Against measurements on dense films and bulk glasses of oxides and oxynitrides, this method's mean error, and its root-mean-square error in a change, were: density 1% low and 5% (45 cases); Young's modulus 18% low and 21% (29 cases); index 1% high and 3% (34 cases); dielectric constant κ 3% low and 37% (76 cases); Tauc gap 13% low and 23% (31 cases, and 1 with no value). Over amorphous materials of all sorts, they were 1% high and 2% for 50 bond lengths, and 1% high and 13% for 53 coordination numbers. No formation energy or thermal conductivity was compared. Those cases had ε∞ from VASP's finite field at one k-point, so the index and κ with our DFT code's ε∞ haven't been compared with measurements.", "properties": {"density": {"bar": "met", "least_change_taken_as_resolved": "12%"}, "Young's modulus": {"bar": "missed, with an error in a change of 21% (23% among films), against a bar of 11% and 64% for predicting no change", "least_change_taken_as_resolved": "26%"}, "refractive index": {"bar": "missed, with an error in a change of 4.1% among films, against a bar of 3.5% and 19% for predicting no change", "least_change_taken_as_resolved": "7%"}, "dielectric constant κ": {"bar": "missed, with an error in a change of 37% (45% among films), against a bar of 15% and 90% for predicting no change", "least_change_taken_as_resolved": "57%"}, "mean bond length": {"bar": "missed, with an error in a change of 2.7% among films, against a bar of 2% and 22% for predicting no change", "least_change_taken_as_resolved": "4%"}, "mean coordination number": {"bar": "missed, with an error in a change of 13% (15% among films), against a bar of 10% and 69% for predicting no change", "least_change_taken_as_resolved": "17%"}}}, "atoms_in_the_cell": {"Ge": 3, "O": 69, "Sn": 24, "W": 5}, "density_g_per_cm3": 6.644, "youngs_modulus_gpa": 124.269, "mean_coordination": 5.75, "mean_bond_length_angstrom": 2.026, "formation_energy_ev_per_atom": -1.824, "static_dielectric_constant": 15.334, "refractive_index": 2.117, "tauc_gap_ev": 3.039, "bulk_modulus_gpa": 96.792, "shear_modulus_gpa": 48.315, "electronic_dielectric_constant": 4.279, "hse06_gap_between_levels_at_gamma_ev": 2.514, "failures": [], "structure_from_the_learned_potential": {"cubic_cell_side_angstrom": 10.882, "positions_angstrom": {"Ge": [[8.465, 0.165, 0.435], [7.657, 4.438, 5.837], [1.754, 3.384, 7.435]], "O": [[8.586, 9.764, 7.706], [5.515, 9.452, 1.842], [9.936, 7.444, 7.907], [7.559, 0.98, 6.506], [3.967, 5.574, 3.628], [9.777, 10.778, 1.536], [2.448, 2.738, 3.475], [7.15, 7.715, 8.635], [1.085, 3.18, 9.199], [1.548, 1.55, 0.973], [1.072, 6.471, 6.435], [8.617, 5.738, 6.548], [1.297, 7.071, 1.174], [3.291, 8.118, 2.866], [5.088, 9.534, 4.605], [1.465, 6.042, 3.55], [8.936, 3.229, 5.477], [0.762, 5.944, 9.405], [9.425, 8.329, 5.462], [0.286, 4.014, 6.759], [4.603, 2.483, 7.9], [4.283, 6.112, 6.271], [2.045, 4.547, 1.287], [9.207, 4.237, 8.973], [4.955, 1.614, 5.254], [4.45, 7.796, 8.123], [6.137, 0.608, 8.931], [1.728, 8.707, 8.306], [2.438, 10.881, 4.859], [3.198, 10.61, 2.414], [7.832, 9.656, 3.474], [0.584, 0.465, 9.604], [4.644, 1.305, 0.897], [2.871, 3.85, 5.912], [9.8, 4.684, 3.149], [3.648, 3.361, 10.65], [5.219, 8.932, 10.244], [6.481, 7.172, 3.16], [4.881, 6.157, 1.206], [6.593, 2.996, 10.52], [0.283, 10.33, 6.993], [9.746, 5.853, 0.549], [9.428, 2.955, 0.408], [9.626, 0.123, 4.962], [3.5, 0.437, 9.649], [0.812, 8.732, 4.581], [2.867, 4.58, 8.223], [10.611, 8.732, 10.612], [7.995, 2.088, 3.017], [7.322, 4.38, 1.707], [3.773, 10.277, 7.057], [7.352, 6.504, 10.856], [0.839, 9.837, 2.598], [6.091, 9.709, 7.054], [5.528, 5.223, 9.119], [10.746, 2.059, 3.635], [2.29, 9.386, 0.157], [6.297, 7.6, 5.899], [4.98, 3.356, 2.429], [9.584, 7.786, 2.382], [8.799, 0.782, 9.751], [9.964, 1.715, 7.56], [7.914, 9.382, 10.785], [3.164, 6.601, 10.325], [2.092, 1.679, 7.003], [7.052, 4.714, 4.269], [6.508, 3.789, 6.898], [3.104, 8.199, 5.452], [6.98, 0.586, 1.142]], "Sn": [[8.974, 7.72, 0.331], [2.989, 6.304, 1.993], [3.059, 2.628, 1.639], [0.754, 10.667, 0.672], [5.489, 0.785, 6.936], [4.761, 4.545, 7.434], [0.439, 8.365, 6.601], [10.376, 5.476, 7.811], [10.804, 6.113, 2.273], [5.334, 6.862, 10.135], [6.546, 2.438, 1.613], [2.226, 4.694, 10.134], [5.825, 5.245, 2.821], [6.811, 9.624, 9.034], [9.893, 9.384, 3.685], [8.105, 7.732, 6.865], [2.05, 10.778, 8.202], [8.204, 4.516, 10.759], [2.607, 5.875, 5.211], [4.083, 10.24, 0.527], [3.039, 1.911, 5.091], [10.193, 2.24, 9.564], [4.912, 2.033, 9.816], [1.442, 7.765, 10.074]], "W": [[4.67, 8.397, 6.516], [9.356, 3.024, 3.708], [6.208, 8.916, 3.357], [2.413, 9.515, 3.674], [9.224, 0.327, 6.719]]}}, "structure_relaxed_by_dft": {"cubic_cell_side_angstrom": 10.835, "positions_angstrom": {"Ge": [[8.439, 0.086, 0.462], [7.653, 4.296, 5.912], [1.676, 3.364, 7.39]], "O": [[8.487, 9.786, 7.558], [5.579, 9.248, 1.955], [9.859, 7.426, 7.835], [7.748, 1.002, 6.153], [3.989, 5.58, 3.603], [9.731, 10.674, 1.605], [2.394, 2.595, 3.479], [7.021, 7.762, 8.457], [1.063, 3.151, 9.184], [1.497, 1.566, 0.914], [1.137, 6.384, 6.455], [8.418, 5.714, 6.61], [1.276, 6.966, 1.168], [3.259, 8.08, 2.631], [4.753, 9.553, 4.424], [1.496, 5.948, 3.562], [8.958, 3.242, 5.337], [0.729, 5.904, 9.4], [9.444, 8.389, 5.418], [0.157, 3.976, 6.802], [4.524, 2.475, 7.911], [4.517, 5.737, 6.095], [2.056, 4.479, 1.283], [9.121, 4.199, 8.972], [4.935, 1.633, 5.242], [4.468, 7.743, 7.798], [6.344, 0.827, 8.915], [1.699, 8.641, 8.308], [2.346, 10.834, 4.793], [3.225, 10.586, 2.401], [7.781, 9.648, 3.607], [0.574, 0.434, 9.611], [4.619, 1.255, 0.94], [2.652, 3.765, 5.842], [9.439, 5.148, 3.436], [3.612, 3.291, 10.584], [5.22, 8.883, 10.161], [6.622, 7.054, 3.154], [4.92, 6.068, 1.194], [6.509, 3.046, 10.624], [0.295, 10.233, 6.977], [9.696, 5.786, 0.634], [9.377, 2.914, 0.446], [9.906, 0.25, 4.806], [3.609, 0.323, 9.594], [0.883, 8.645, 4.554], [2.836, 4.56, 8.17], [10.579, 8.691, 10.573], [7.697, 1.993, 3.187], [7.488, 4.216, 1.925], [3.396, 10.121, 6.923], [7.347, 6.434, 10.783], [0.919, 9.744, 2.585], [5.852, 10.071, 7.056], [5.624, 5.191, 9.1], [10.4, 2.585, 3.087], [2.324, 9.34, 0.125], [6.332, 8.069, 5.587], [4.916, 3.371, 2.402], [9.552, 7.847, 2.35], [8.825, 0.738, 9.755], [9.959, 1.664, 7.53], [7.898, 9.292, 10.663], [3.195, 6.548, 10.251], [2.039, 1.633, 7.054], [6.871, 4.51, 4.399], [6.582, 3.468, 7.002], [3.129, 7.991, 5.307], [6.911, 0.477, 1.09]], "Sn": [[8.962, 7.66, 0.339], [2.984, 6.21, 1.973], [3.006, 2.585, 1.655], [0.791, 10.589, 0.729], [5.942, 1.322, 6.881], [4.784, 4.467, 7.507], [0.5, 8.266, 6.562], [10.278, 5.464, 7.833], [10.731, 6.139, 2.383], [5.356, 6.824, 10.115], [6.421, 2.286, 1.692], [2.208, 4.647, 10.086], [5.826, 5.189, 2.855], [6.781, 9.687, 8.909], [9.926, 9.429, 3.609], [8.047, 7.768, 6.73], [2.001, 10.728, 8.291], [8.152, 4.449, 10.779], [2.693, 5.795, 5.225], [4.147, 10.081, 0.648], [3.005, 1.85, 5.134], [10.153, 2.219, 9.568], [4.884, 1.959, 9.821], [1.45, 7.708, 10.067]], "W": [[4.509, 8.777, 6.414], [8.938, 3.341, 3.48], [6.234, 8.765, 3.549], [2.52, 9.4, 3.689], [9.386, 0.29, 6.565]]}}, "run_times": ["r²SCAN response to a field in our DFT code, 4 runs (98 to 101 atoms): 30 to 33 s each on one H100."]}